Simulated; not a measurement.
{"formula": "Mg3Pd4Pt3P2", "space_group": "Cmmm", "property": "Bader charges", "method": {"name": "r²SCAN, with Bader's analysis of the density", "program": "our DFT code", "known_error": "In our tests on over 100 crystals, our DFT code's and VASP's mean charges of an element differed by 0.01 e in the median, and by about 0.3 e at most, in perchlorates, where our DFT code's match a calculation with all the electrons."}, "notes": ["Sites are numbered by element in the order of the structure's list, and are given only where an element's atoms differ by 0.05 e or more.", "A Bader charge is not an oxidation state: in a salt it's usually smaller, and in an alloy it also counts how the atoms share the space.", "Our own script averages the atoms' charges, and gives any maximum of the density on a bond between two like atoms of a non-metal or metalloid to those atoms.", "Electrons between the atoms, as in an electride, count as an atom's unless the density has a maximum there.", "The values leave out spin–orbit coupling."], "structure": {"cell": {"a": 3.856, "b": 26.685, "c": 3.935}, "sites": [["Mg", "2a", 0, 0, 0], ["Mg", "4i", 0, 0.206, 0], ["Pd", "4i", 0, 0.3675, 0], ["Pd", "4j", 0, 0.2872, 0.5], ["Pt", "2c", 0.5, 0, 0.5], ["Pt", "4j", 0, 0.1331, 0.5], ["P", "4j", 0, 0.4148, 0.5]], "relaxed_in": "r²SCAN", "starting_structure": "a calculated one from the Alexandria database"}, "values": {"mean_charges_e": {"Mg": 1.6, "Pd": -0.62, "Pt": -0.89, "P": 0.16}, "charges_of_unlike_sites_e": {"Pd1": -0.24, "Pd2": -0.99, "Pt1": -1.37, "Pt2": -0.64}, "mean_basin_volumes_Å3": {"Mg": 6.4, "Pd": 19.9, "Pt": 24.3, "P": 15.5}}, "ground_state": {"method": "r²SCAN", "program": "our DFT code", "energy_above_hull_meV_per_atom": 81, "magnetic_order": "none"}, "notes_on_the_results": {"notes": ["The remaining notes are on the crystal's structure and ground state.", "The crystal's relaxation began in space group Amm2 with 12 atoms in the primitive cell, and ended within 0.03 Å of the higher symmetry of space group Cmmm."]}, "run_times": {"this_property": ["Our DFT code, r²SCAN single point with Bader charges (12 atoms, 585 k-points): 19 s on 16 vCPUs (AMD EPYC)."]}}